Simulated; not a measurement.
{"formula": "MoPd12Al3", "space_group": "P4/mmm", "property": "orbital make-up of the electronic states", "method": {"name": "r²SCAN, with Löwdin's projections of the states", "program": "our DFT code", "known_error": "In our tests on 61 crystals, our DFT code and VASP agreed within 0.05 eV on a centre and 1 point on a share nine times in ten, but another choice of orbitals often changes a share by 10 to 60% of itself, and typically moves a centre by 0.1 eV, or by 0.3 for an early metal's d and 0.7 for a metal's p."}, "notes": ["Our DFT code projects the states on free atoms' orbitals, made orthogonal by Löwdin's method, and our own script averages over energy, so counts and shares are approximate.", "A shell's centre is the mean energy of the middle 80% of its filled states, over all its element's atoms, and its marks are the means around their 10% and 90% points. Its count includes its share of the bonds, so a formally empty shell has one too.", "Energies are from the Fermi level, and states are counted down to −12 eV, or −17 for Mo 4d and Al 3p. A shell may have gaps between its marks, so its centre is a mean and needn't be a level. Weight in a distant band can pull a mark far out, and the centre too.", "Densities of states are of both spins, and are converged to about 5%, except beside narrow peaks and in dips. Those at the Fermi level are averaged over about 0.1 eV, so beside a steep edge they take in its tail.", "The rest of the states lies in shells that aren't named, such as most elements' outer s, or in no orbital, as between the atoms. Most metals' empty p shells aren't projected on, so their neighbours' counts and shares take in part of that weight."], "caution": "The crystal's structure or ground state is in some doubt; see the notes after the results.", "structure": {"cell": {"a": 3.877, "c": 15.552}, "sites": [["Mo", "1a", 0, 0, 0], ["Pd", "1c", 0.5, 0.5, 0], ["Pd", "1d", 0.5, 0.5, 0.5], ["Pd", "2h", 0.5, 0.5, 0.2489], ["Pd", "4i", 0, 0.5, 0.1234], ["Pd", "4i", 0, 0.5, 0.3754], ["Al", "1b", 0, 0, 0.5], ["Al", "2g", 0, 0, 0.2589]], "relaxed_in": "r²SCAN", "starting_structure": "a calculated one from the Alexandria database"}, "values": {"filled_shells": {"Mo 4d": {"electrons_per_atom": 5.0, "centre_eV": -3.11, "lower_mark_eV": -5.5, "upper_mark_eV": -0.4}, "Pd 4d": {"electrons_per_atom": 9.3, "centre_eV": -3.02, "lower_mark_eV": -5.1, "upper_mark_eV": -1.0}, "Al 3p": {"electrons_per_atom": 1.9, "centre_eV": -3.9, "lower_mark_eV": -6.0, "upper_mark_eV": -1.2}}, "states_at_the_fermi_level_per_eV_per_atom": 0.55, "mean_states_per_eV_per_atom_in_ranges_from_the_fermi_level": {"−1.5 to 0 eV": 1.01, "−0.3 to 0 eV": 0.72, "0 to 0.3 eV": 0.39, "0 to 1.5 eV": 0.46}, "shares_at_the_fermi_level_percent": {"Pd 4d": 63, "Mo 4d": 17, "Al 3p": 6, "the rest": 14}, "states_at_the_fermi_level_per_eV_per_atom_of_its_element": {"Mo 4d": 1.51, "Pd 4d": 0.46, "Al 3p": 0.17}}, "ground_state": {"method": "r²SCAN", "program": "our DFT code", "energy_above_hull_meV_per_atom": 34, "magnetic_order": "ferromagnetic", "kind_of_order_is_decided_in_this_method": false}, "notes_on_the_results": {"notes": ["Within 1.5 eV of the Fermi level the density of states, per eV and atom and averaged over about 0.1 eV, is highest (1.38) at the lower end of that range. Within 1.5 eV of the Fermi level it is lowest (0.32) at +0.30 eV.", "The remaining notes are on the crystal's structure and ground state.", "The magnetic order is undecided, since the lowest states are too close to rank with confidence. DFT often gives a metal weak moments that the real one lacks, so this one's may not be real."]}, "run_times": {"this_property": ["Our DFT code, r²SCAN single point with density of states (16 atoms, 243 k-points, 1,445-point k-mesh for the density of states, spin-polarised): 60 s on 16 vCPUs (AMD EPYC)."]}}